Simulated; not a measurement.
{"material": "PbHfO₃/BaSnO₃ on SrHfO₃(001)", "family": "junctions of perovskite oxides", "design": {"substrate": "SrHfO3", "face": "001", "first": "PbHfO3", "second": "BaSnO3"}, "junction": "PbHfO₃/BaSnO₃ on SrHfO₃(001)", "structure": "perovskite", "substrate": "SrHfO₃", "face": "(001)", "method": {"program": "dft", "version": "0.2.0 for most permittivities and relaxations of superlattices", "settings": "PAW at 520 eV. Each layer is relaxed in r²SCAN as a strained bulk crystal. Its band edges are those of a dielectric-dependent hybrid, which is PBE0 with its share of exact exchange set once to the inverse of the layer's electronic permittivity in r²SCAN. r²SCAN adds the shifts from a finer k-mesh and from spin–orbit coupling. The potentials at the atoms of an r²SCAN superlattice line up the two layers, whose middles are held while the interfaces relax, and the barriers are the mean of its two interfaces'."}, "check_against_measurements": {"summary": "The barrier for holes was compared with five measured junctions (Schafranek et al., 2011; Treske et al., 2015; Baniecki et al., 2017; Kim et al., 2019; Hoffmann et al., 2026), which are too few for a verdict. Two of the five are photoemission values that their authors think 0.3 and 0.4 eV too small, and two more junctions were left out since laboratories disagree. Its mean error was 0.58 eV in a value, more than the measured values' mean size of 0.34 eV, and 0.43 eV in a change between two junctions, which beats predicting no change (0.73 eV) only through one of the five. Two barriers calculated as 1.1 eV were measured as 0.16 and 0.30 eV, and one calculated as −0.54 eV as 0.15 eV. HSE06, which hadn't been chosen beforehand, did better on the same five, with 0.37 eV in a value and 0.16 eV in a change. The barrier for electrons did worse than predicting no change, with a mean error of 1.2 eV on six junctions, whose values were derived from valence offsets and gaps, or from tunnelling fits that their authors call underestimates (Kim et al., 2017 and 2019; Cho et al., 2021). Alloys and the gaps are unchecked.", "properties": {"barrier for holes": {"bar": "missed, with too few cases, an error in a change of 0.43 eV, against a bar of 0.35 and 0.73 for predicting no change, and an error in a value of 0.58 eV, against a bar of 0.17", "least_change_taken_as_resolved": "0.75 eV"}}, "failed": {"barrier for electrons": "an error in a change of 0.83 eV, against a bar of 0.13 and 0.27 for predicting no change"}}, "warnings": "An alloy is one small ordered cell, the interfaces are undoped, and the atoms don't vibrate. Whether a layer could be grown, or would relax its strain, separate or take another structure, is untested. Each bulk layer keeps a centre of inversion, so a ferroelectric is calculated unpolarised. The superlattice's free planes can polarise. In five junctions with a titanate, barring their moves in the plane changed the r²SCAN line-up by up to 0.05 eV. Relaxed in the DFT code's r²SCAN, eleven alloys' lattice constants lay from 0.1% below to 0.8% above the interpolated ones, so an alloy's strains can be out by that much. Two B cations in equal amounts are in rock-salt order, whose gap may be far from a random alloy's. The layers share an AO plane at one interface and a BO₂ plane at the other, and the barriers are the mean of the two. Those planes leave no charge even where the cations' valences differ, so any electron gas is left out.", "definitions": "The barrier for electrons is the second layer's conduction edge less the first's, and that for holes is the first's valence edge less the second's. Of the four methods, the last is the result, and the only one that the check against measurements speaks of. The substrate only sets the lattice in the plane. Strain is positive under tension, against a lattice that in an alloy is interpolated linearly between calculated ones.", "barriers_from_the_first_layer_into_the_second_eV": {"r²SCAN": {"electrons": -2.091, "holes": 0.586}, "HSE06": {"electrons": -2.103, "holes": 0.987}, "dielectric-dependent hybrid": {"electrons": -1.969, "holes": 1.254}, "that hybrid with spin–orbit coupling": {"electrons": -1.572, "holes": 1.243}}, "calculated_alignment": "staggered (type II)", "layers": [{"material": "PbHfO₃", "is_an_ordered_model_of_an_alloy": false, "strains_along_the_cell_vectors_in_the_plane_percent": [-0.58, -0.58], "principal_strains_in_the_plane_percent": [-0.58, -0.58], "strain_along_the_growth_percent": 0.47, "mean_bonds_A": {"Hf–O": 2.086}, "mean_B_O_B_angles_degrees": {"in the plane": 158.4, "across the plane": 160.3}, "electronic_permittivity_r2scan": 5.77, "share_of_exact_exchange": 0.173, "orbitals_of_the_edges_r2scan": {"valence": {"O 2p": 0.761, "Pb 6s": 0.23}, "conduction": {"O 2s": 0.153, "O 2p": 0.087, "Hf 5s": 0.009, "Hf 6s": 0.008, "Hf 5d": 0.049, "Pb 6p": 0.691}}, "gap_eV": {"r²SCAN": 3.25, "HSE06": 3.822, "dielectric-dependent hybrid": 3.969, "that hybrid with spin–orbit coupling": 3.588}, "structure_before_relaxing_A": {"symbols": ["O", "O", "O", "O", "O", "O", "O", "O", "O", "O", "O", "O", "Hf", "Hf", "Hf", "Hf", "Pb", "Pb", "Pb", "Pb"], "cell": [[5.78, 0.0, 0.0], [0.0, 5.78, 0.0], [0.0, 0.0, 8.250985]], "positions": [[1.3005, 1.5895, -0.206281], [4.1905, 1.3005, 0.206281], [1.5895, 4.4795, -0.206281], [4.4795, 4.1905, 0.206281], [0.288992, 0.0, 2.062746], [2.601008, 2.89, 2.062746], [1.3005, 1.5895, 4.331773], [4.1905, 1.3005, 3.919212], [1.5895, 4.4795, 4.331773], [4.4795, 4.1905, 3.919212], [-0.288992, 0.0, 6.188239], [3.178992, 2.89, 6.188239], [0.0, 0.0, 0.0], [2.89, 2.89, 0.0], [0.0, 0.0, 4.125492], [2.89, 2.89, 4.125492], [2.89, 0.0, 2.062746], [0.0, 2.89, 2.062746], [2.89, 0.0, 6.188239], [0.0, 2.89, 6.188239]]}, "structure_after_relaxing_A": {"symbols": ["O", "O", "O", "O", "O", "O", "O", "O", "O", "O", "O", "O", "Hf", "Hf", "Hf", "Hf", "Pb", "Pb", "Pb", "Pb"], "cell": [[5.78, 0.0, 0.0], [0.0, 5.78, 0.0], [0.0, 0.0, 8.260517]], "positions": [[1.241262, 1.647357, 7.997531], [4.131262, 1.242643, 0.262986], [1.648738, 4.537357, 7.997531], [4.538738, 4.132643, 0.262986], [0.357003, 0.039712, 2.065129], [2.532997, 2.929712, 2.065129], [1.241262, 1.647357, 4.393245], [4.131262, 1.242643, 3.867272], [1.648738, 4.537357, 4.393245], [4.538738, 4.132643, 3.867272], [5.422997, -0.039712, 6.195388], [3.247003, 2.850288, 6.195388], [0.0, 0.0, -0.0], [2.89, 2.89, -0.0], [0.0, 0.0, 4.130258], [2.89, 2.89, 4.130258], [2.907588, -0.073555, 2.065129], [-0.017588, 2.816445, 2.065129], [2.872412, 0.073555, 6.195388], [0.017588, 2.963555, 6.195388]]}}, {"material": "BaSnO₃", "is_an_ordered_model_of_an_alloy": false, "strains_along_the_cell_vectors_in_the_plane_percent": [-1.06, -1.06], "principal_strains_in_the_plane_percent": [-1.06, -1.06], "strain_along_the_growth_percent": 0.69, "mean_bonds_A": {"Sn–O": 2.056}, "mean_B_O_B_angles_degrees": {"in the plane": 179.9, "across the plane": 179.9}, "electronic_permittivity_r2scan": 4.29, "share_of_exact_exchange": 0.233, "orbitals_of_the_edges_r2scan": {"valence": {"O 2p": 1.0}, "conduction": {"O 2s": 0.267, "Sn 5s": 0.682, "Ba 5s": 0.007, "Ba 6s": 0.044}}, "gap_eV": {"r²SCAN": 1.745, "HSE06": 2.706, "dielectric-dependent hybrid": 3.254, "that hybrid with spin–orbit coupling": 3.259}, "structure_before_relaxing_A": {"symbols": ["O", "O", "O", "O", "O", "O", "O", "O", "O", "O", "O", "O", "Sn", "Sn", "Sn", "Sn", "Ba", "Ba", "Ba", "Ba"], "cell": [[5.78, 0.0, 0.0], [0.0, 5.78, 0.0], [0.0, 0.0, 8.315061]], "positions": [[1.3005, 1.5895, -0.207872], [4.1905, 1.3005, 0.207872], [1.5895, 4.4795, -0.207872], [4.4795, 4.1905, 0.207872], [0.289006, 0.0, 2.078765], [2.600994, 2.89, 2.078765], [1.3005, 1.5895, 4.365403], [4.1905, 1.3005, 3.949658], [1.5895, 4.4795, 4.365403], [4.4795, 4.1905, 3.949658], [-0.289006, 0.0, 6.236295], [3.179006, 2.89, 6.236295], [0.0, 0.0, 0.0], [2.89, 2.89, 0.0], [0.0, 0.0, 4.15753], [2.89, 2.89, 4.15753], [2.89, 0.0, 2.078765], [0.0, 2.89, 2.078765], [2.89, 0.0, 6.236295], [0.0, 2.89, 6.236295]]}, "structure_after_relaxing_A": {"symbols": ["O", "O", "O", "O", "O", "O", "O", "O", "O", "O", "O", "O", "Sn", "Sn", "Sn", "Sn", "Ba", "Ba", "Ba", "Ba"], "cell": [[5.78, 0.0, 0.0], [0.0, 5.78, 0.0], [0.0, 0.0, 8.319366]], "positions": [[1.445065, 1.444938, 8.318442], [4.335065, 1.445062, 0.000925], [1.444935, 4.334938, 8.318442], [4.334935, 4.335062, 0.000925], [0.001171, -1.9e-05, 2.079842], [2.888829, 2.889981, 2.079842], [1.445065, 1.444938, 4.160608], [4.335065, 1.445062, 4.158759], [1.444935, 4.334938, 4.160608], [4.334935, 4.335062, 4.158759], [5.778829, 1.9e-05, 6.239525], [2.891171, 2.890019, 6.239525], [0.0, -0.0, 0.0], [2.89, 2.89, 0.0], [0.0, -0.0, 4.159683], [2.89, 2.89, 4.159683], [2.890042, -4.4e-05, 2.079842], [-4.2e-05, 2.889956, 2.079842], [2.889958, 4.4e-05, 6.239525], [4.2e-05, 2.890044, 6.239525]]}}], "superlattice": {"thicknesses_A": {"BaSnO₃": 22.9, "PbHfO₃": 26.8}, "atoms_held": [1, 3, 6, 8, 11, 14, 17, 20, 23, 26, 29, 31, 34, 36, 39, 42, 45, 48, 51, 53, 56, 59, 63, 66, 70, 73, 76, 79, 82, 85, 89, 92, 95, 98, 102, 105, 108, 111, 115, 118], "structure_before_relaxing_A": {"symbols": ["O", "O", "O", "O", "O", "O", "O", "O", "O", "O", "O", "O", "O", "O", "O", "O", "O", "O", "O", "O", "O", "O", "O", "O", "O", "O", "O", "O", "O", "O", "O", "O", "O", "Sn", "Sn", "Sn", "Sn", "Sn", "Sn", "Sn", "Sn", "Sn", "Sn", "Sn", "Ba", "Ba", "Ba", "Ba", "Ba", "Ba", "Ba", "Ba", "Ba", "Ba", "Ba", "O", "O", "O", "O", "O", "O", "O", "O", "O", "O", "O", "O", "O", "O", "O", "O", "O", "O", "O", "O", "O", "O", "O", "O", "O", "O", "O", "O", "O", "O", "O", "O", "O", "O", "O", "O", "O", "O", "O", "Hf", "Hf", "Hf", "Hf", "Hf", "Hf", "Hf", "Hf", "Hf", "Hf", "Hf", "Hf", "Hf", "Pb", "Pb", "Pb", "Pb", "Pb", "Pb", "Pb", "Pb", "Pb", "Pb", "Pb", "Pb", "Pb"], "cell": [[5.78, 0.0, 0.0], [0.0, 5.78, 0.0], [0.0, 0.0, 49.724937]], "positions": [[1.445065, 1.444938, 49.724012], [1.445065, 1.444938, 8.318442], [1.445065, 1.444938, 16.637808], [4.335065, 1.445062, 8.320291], [4.335065, 1.445062, 16.639657], [1.444935, 4.334938, 49.724012], [1.444935, 4.334938, 8.318442], [1.444935, 4.334938, 16.637808], [4.334935, 4.335062, 8.320291], [4.334935, 4.335062, 16.639657], [0.001171, 5.779981, 2.079842], [0.001171, 5.779981, 10.399208], [0.001171, 5.779981, 18.718574], [2.888829, 2.889981, 2.079842], [2.888829, 2.889981, 10.399208], [2.888829, 2.889981, 18.718574], [1.445065, 1.444938, 4.160608], [1.445065, 1.444938, 12.479974], [1.445065, 1.444938, 20.79934], [4.335065, 1.445062, 4.158759], [4.335065, 1.445062, 12.478125], [4.335065, 1.445062, 20.797491], [1.444935, 4.334938, 4.160608], [1.444935, 4.334938, 12.479974], [1.444935, 4.334938, 20.79934], [4.334935, 4.335062, 4.158759], [4.334935, 4.335062, 12.478125], [4.334935, 4.335062, 20.797491], [5.778829, 1.9e-05, 6.239525], [5.778829, 1.9e-05, 14.558891], [2.891171, 2.890019, 6.239525], [2.891171, 2.890019, 14.558891], [2.891171, 2.890019, 22.878257], [0.0, 0.0, -0.0], [0.0, 0.0, 8.319366], [0.0, 0.0, 16.638732], [2.89, 2.89, 8.319366], [2.89, 2.89, 16.638732], [0.0, 0.0, 4.159683], [0.0, 0.0, 12.479049], [0.0, 0.0, 20.798415], [2.89, 2.89, 4.159683], [2.89, 2.89, 12.479049], [2.89, 2.89, 20.798415], [2.890042, 5.779956, 2.079842], [2.890042, 5.779956, 10.399208], [2.890042, 5.779956, 18.718574], [5.779958, 2.889956, 2.079842], [5.779958, 2.889956, 10.399208], [5.779958, 2.889956, 18.718574], [2.889958, 4.4e-05, 6.239525], [2.889958, 4.4e-05, 14.558891], [4.2e-05, 2.890044, 6.239525], [4.2e-05, 2.890044, 14.558891], [4.2e-05, 2.890044, 22.878257], [1.241262, 1.647357, 24.6804], [1.241262, 1.647357, 32.940917], [1.241262, 1.647357, 41.201434], [4.131262, 1.242643, 25.206372], [4.131262, 1.242643, 33.466889], [4.131262, 1.242643, 41.727406], [4.131262, 1.242643, 0.262986], [1.648738, 4.537357, 24.6804], [1.648738, 4.537357, 32.940917], [1.648738, 4.537357, 41.201434], [4.538738, 4.132643, 25.206372], [4.538738, 4.132643, 33.466889], [4.538738, 4.132643, 41.727406], [4.538738, 4.132643, 0.262986], [0.357003, 0.039712, 27.008515], [0.357003, 0.039712, 35.269032], [0.357003, 0.039712, 43.529549], [2.532997, 2.929712, 27.008515], [2.532997, 2.929712, 35.269032], [2.532997, 2.929712, 43.529549], [1.241262, 1.647357, 29.336631], [1.241262, 1.647357, 37.597148], [1.241262, 1.647357, 45.857665], [4.131262, 1.242643, 28.810658], [4.131262, 1.242643, 37.071175], [4.131262, 1.242643, 45.331692], [1.648738, 4.537357, 29.336631], [1.648738, 4.537357, 37.597148], [1.648738, 4.537357, 45.857665], [4.538738, 4.132643, 28.810658], [4.538738, 4.132643, 37.071175], [4.538738, 4.132643, 45.331692], [5.422997, 5.740288, 22.878257], [5.422997, 5.740288, 31.138774], [5.422997, 5.740288, 39.399291], [5.422997, 5.740288, 47.659808], [3.247003, 2.850288, 31.138774], [3.247003, 2.850288, 39.399291], [3.247003, 2.850288, 47.659808], [0.0, 0.0, 24.943386], [0.0, 0.0, 33.203903], [0.0, 0.0, 41.46442], [2.89, 2.89, 24.943386], [2.89, 2.89, 33.203903], [2.89, 2.89, 41.46442], [2.89, 2.89, 0.0], [0.0, 0.0, 29.073644], [0.0, 0.0, 37.334161], [0.0, 0.0, 45.594678], [2.89, 2.89, 29.073644], [2.89, 2.89, 37.334161], [2.89, 2.89, 45.594678], [2.907588, 5.706445, 27.008515], [2.907588, 5.706445, 35.269032], [2.907588, 5.706445, 43.529549], [5.762412, 2.816445, 27.008515], [5.762412, 2.816445, 35.269032], [5.762412, 2.816445, 43.529549], [2.872412, 0.073555, 22.878257], [2.872412, 0.073555, 31.138774], [2.872412, 0.073555, 39.399291], [2.872412, 0.073555, 47.659808], [0.017588, 2.963555, 31.138774], [0.017588, 2.963555, 39.399291], [0.017588, 2.963555, 47.659808]]}, "structure_after_relaxing_A": {"symbols": ["O", "O", "O", "O", "O", "O", "O", "O", "O", "O", "O", "O", "O", "O", "O", "O", "O", "O", "O", "O", "O", "O", "O", "O", "O", "O", "O", "O", "O", "O", "O", "O", "O", "Sn", "Sn", "Sn", "Sn", "Sn", "Sn", "Sn", "Sn", "Sn", "Sn", "Sn", "Ba", "Ba", "Ba", "Ba", "Ba", "Ba", "Ba", "Ba", "Ba", "Ba", "Ba", "O", "O", "O", "O", "O", "O", "O", "O", "O", "O", "O", "O", "O", "O", "O", "O", "O", "O", "O", "O", "O", "O", "O", "O", "O", "O", "O", "O", "O", "O", "O", "O", "O", "O", "O", "O", "O", "O", "O", "Hf", "Hf", "Hf", "Hf", "Hf", "Hf", "Hf", "Hf", "Hf", "Hf", "Hf", "Hf", "Hf", "Pb", "Pb", "Pb", "Pb", "Pb", "Pb", "Pb", "Pb", "Pb", "Pb", "Pb", "Pb", "Pb"], "cell": [[5.78, 0.0, 0.0], [0.0, 5.78, 0.0], [0.0, 0.0, 49.724937]], "positions": [[1.506807, 1.366418, 49.62023], [1.445065, 1.444938, 8.318442], [1.424004, 1.466709, 16.627715], [4.335065, 1.445062, 8.320291], [4.316578, 1.427994, 16.655147], [1.363188, 4.270787, 49.627951], [1.444935, 4.334938, 8.318442], [1.464473, 4.355736, 16.615001], [4.334935, 4.335062, 8.320291], [4.35411, 4.316506, 16.648636], [0.083247, 5.780353, 2.090848], [0.001171, 5.779981, 10.399208], [0.039763, 5.7658, 18.713685], [2.817906, 2.8854, 2.091787], [2.888829, 2.889981, 10.399208], [2.846735, 2.902607, 18.714332], [1.431179, 1.461098, 4.202407], [1.445065, 1.444938, 12.479974], [1.529225, 1.357883, 20.847202], [4.322554, 1.4339, 4.132376], [4.335065, 1.445062, 12.478125], [4.420346, 1.530916, 20.703457], [1.458749, 4.35129, 4.200223], [1.444935, 4.334938, 12.479974], [1.362185, 4.254516, 20.842993], [4.348725, 4.324812, 4.130175], [4.334935, 4.335062, 12.478125], [4.23993, 4.427948, 20.772746], [5.758554, 0.000244, 6.243869], [5.778829, 1.9e-05, 14.558891], [2.911567, 2.891572, 6.243717], [2.891171, 2.890019, 14.558891], [2.994906, 2.803936, 22.853018], [-0.006739, 0.00806, -0.006537], [0.0, 0.0, 8.319366], [0.002901, 7.7e-05, 16.634856], [2.89, 2.89, 8.319366], [2.886529, 2.892095, 16.634935], [0.006207, 0.003296, 4.164473], [0.0, 0.0, 12.479049], [-0.001039, 0.002461, 20.791644], [2.884486, 2.893146, 4.165763], [2.89, 2.89, 12.479049], [2.895061, 2.89031, 20.792206], [2.89551, 5.791196, 2.10158], [2.890042, 5.779956, 10.399208], [2.891631, 5.784481, 18.716374], [5.773151, 2.898909, 2.100478], [5.779958, 2.889956, 10.399208], [5.779253, 2.893895, 18.695176], [2.890778, 0.001867, 6.242943], [2.889958, 4.4e-05, 14.558891], [-0.000356, 2.891902, 6.242875], [4.2e-05, 2.890044, 14.558891], [0.014793, 2.903426, 22.822036], [1.214609, 1.666773, 24.893991], [1.241262, 1.647357, 32.940917], [1.242616, 1.645287, 41.210401], [4.110431, 1.208233, 25.058904], [4.131262, 1.242643, 33.466889], [4.130469, 1.240623, 41.714005], [4.399971, 1.499016, 0.099665], [1.687252, 4.565593, 24.710516], [1.648738, 4.537357, 32.940917], [1.647372, 4.535714, 41.212278], [4.566799, 4.095705, 25.082231], [4.538738, 4.132643, 33.466889], [4.540404, 4.130719, 41.714948], [4.276068, 4.400452, 0.108309], [0.30845, -0.134709, 27.008561], [0.357003, 0.039712, 35.269032], [0.329318, 0.043049, 43.533343], [2.593986, 3.055987, 27.007465], [2.532997, 2.929712, 35.269032], [2.559572, 2.929007, 43.527539], [1.232718, 1.655507, 29.271326], [1.241262, 1.647357, 37.597148], [1.178132, 1.705571, 45.796627], [4.120019, 1.233248, 28.827341], [4.131262, 1.242643, 37.071175], [4.068675, 1.170167, 45.419338], [1.653958, 4.544628, 29.337926], [1.648738, 4.537357, 37.597148], [1.716563, 4.597028, 45.790657], [4.552052, 4.117105, 28.871336], [4.538738, 4.132643, 37.071175], [4.605101, 4.060967, 45.414021], [5.583483, 5.804812, 22.854726], [5.436152, 5.72689, 31.139811], [5.422997, 5.740288, 39.399291], [5.504592, 5.695491, 47.65589], [3.235839, 2.870151, 31.141636], [3.247003, 2.850288, 39.399291], [3.159432, 2.830994, 47.646231], [0.025908, -0.003595, 24.946517], [0.0, 0.0, 33.203903], [-0.007866, -0.001496, 41.457454], [2.880922, 2.87097, 24.94038], [2.89, 2.89, 33.203903], [2.898891, 2.888336, 41.456302], [2.892462, 2.900883, -0.008479], [-0.017101, 0.01349, 29.079952], [0.0, 0.0, 37.334161], [0.022, -0.001911, 45.595584], [2.904978, 2.879885, 29.084981], [2.89, 2.89, 37.334161], [2.871368, 2.886536, 45.590074], [2.845804, 5.635441, 26.971467], [2.907588, 5.706445, 35.269032], [2.88452, 5.694578, 43.536985], [5.800119, 2.933384, 27.0033], [5.762412, 2.816445, 35.269032], [5.788249, 2.804628, 43.534012], [2.98879, 0.048819, 22.812957], [2.866981, 0.039595, 31.131791], [2.872412, 0.073555, 39.399291], [2.958895, 0.102793, 47.681887], [0.016207, 2.987142, 31.123542], [0.017588, 2.963555, 39.399291], [-0.075556, 3.003508, 47.679582]]}}, "run_times": ["r²SCAN relaxation of a strained layer in the DFT code, 4 runs (20 atoms): 33 to 76 s each on 16 vCPUs (AMD EPYC).", "r²SCAN bands and permittivity of a strained layer in the DFT code, 2 runs (20 atoms): 98 to 161 s each on 16 vCPUs (AMD EPYC, Intel Xeon).", "r²SCAN, HSE06, dielectric-dependent hybrid and spin–orbit levels of a strained layer in the DFT code, 2 runs (20 atoms): 144 to 156 s each on 16 vCPUs (AMD EPYC).", "r²SCAN relaxation of the superlattice (120 atoms): 349 s on 16 vCPUs (AMD EPYC)."]}